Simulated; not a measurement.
{"formula": "OsAl2", "space_group": "I4/mmm", "property": "relaxed structure and ground state", "method": {"name": "LDA", "program": "dft", "in_general": "The crystal is relaxed with density functional theory in a plane-wave PAW code, using LDA, the local density approximation, with spin. DFT starts from a learned potential's guess (PET-MAD or PET-OMat) where that lies near the starting structure, and from the starting structure too where the guess goes far. A few collinear magnetic orders are tried wherever a moment survives, and the relaxation keeps the starting symmetry unless such an order lowers it. All this is at 0 K, for perfectly ordered crystals, without zero-point energy, spin–orbit coupling, a Hubbard U or long-range dispersion forces.", "caveats": ["Its PAW files were made for PBE, and in tests two programs' LDA formation energies typically differed by 0.01 eV per atom, and by 0.02 in oxides."]}, "structure": {"cell": {"a": 3.134, "c": 8.234}, "sites": [["Os", "2a", 0, 0, 0], ["Al", "4e", 0, 0, 0.3385]], "relaxed_in": "LDA", "starting_structure": "a calculated one from the Materials Project", "before_relaxation": {"space_group": "I4/mmm", "cell": {"a": 3.155, "c": 8.303}, "sites": [["Os", "2a", 0, 0, 0], ["Al", "4e", 0, 0, 0.3387]]}}, "values": {"volume_Å3_per_atom": 13.48, "density_g_per_cm3": 10.02, "formation_energy_eV_per_atom": -0.555, "band_gap_eV": 0.24, "least_direct_gap_eV": 1.22, "magnetic_order": "none"}, "notes_on_the_results": {"notes": ["Relaxed OsAl₂: space group I4/mmm, 3 atoms in the primitive cell, 13.48 Å³ per atom, 10.02 g/cm³", "Neighbours: Os has 10 Al (8 at 2.58 and 2 at 2.79 Å) and 4 Os at 3.13 Å. Al has 5 Os (4 at 2.58 and 1 at 2.79 Å) and 5 Al (4 at 2.65 and 1 at 2.66 Å).", "Formation energy: −0.555 eV per atom, from hcp Os (space group P6_3/mmc) and fcc Al (space group Fm-3m).", "Magnetism: no moments survive from a start with parallel spins.", "Band gap (LDA): 0.24 eV, indirect, from a point near k = (0.22, 0.22, 0) to a point near k = (0.32, 0.32, 1). The least direct gap is 1.22 eV, at a point near k = (0.5, 0.37, 0.5). Here k is in the reciprocal axes of the conventional cell."]}, "run_times": {"this_calculation": ["LDA single point, 3 runs (3 atoms): from 5 s (200 k-points, spin-polarised) to 7 s (864 k-points) on 4 vCPUs (Intel Xeon), summing to 18 s.", "LDA relaxation (3 atoms, 512 k-points, 6 steps): 6 s on 4 vCPUs (Intel Xeon).", "LDA single point with band energies, 3 runs (3 atoms, 576 k-points): from 4 s (bands at 56 k-points) to 6 s (bands at 286 k-points) on 4 vCPUs (Intel Xeon), summing to 15 s.", "Together these used 2.6 vCPU-minutes."]}}